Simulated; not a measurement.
{"material": "amorphous SiO₂/largely crystalline HfO₂ with an oxide layer of 50% La and 50% Th", "family": "dipole layers between amorphous silica and largely crystalline hafnia", "design": {"dopant": "Th", "codopant": "La", "share": 50}, "added_cations_1e14_per_cm2": {"La": 3.63, "Th": 3.63}, "method": "Learned potentials made this structure. NEP89 quenched the two films, and PET-MAD relaxed them, and then, with every mass set to 25 u, melted the middle of the stack at 5000 K, held it at 3200 K for 4.5 ps, cooled it to 1400 K in 9 ps and then to 100 K, and relaxed it. r²SCAN at 500 eV (PAW, Γ point, dipole correction) then relaxed it for up to 12 steps, towards 0.12 eV/Å. Atoms tagged 0 stayed where the potentials put them, and those tagged 2 moved as one body. The undoped stacks' and crystalline oxides' values were calculated beforehand in the DFT code, with the same PAW files. A threshold shift is the vacuum step of a blank, which is the same stack with a layer of HfO₂, less this stack's.", "check_against_measurements": "This method missed its check: for six elements, differences between mean shifts were 0.32 V off, where 0.25 was allowed and predicting no change gives 0.44. That supports a large change's direction, and not its size. The other quantities are unchecked. No measured shift was compared for Th.", "limits": "There is no silicon channel, gate metal or fixed charge, and the layer was put at the interface by hand. The potentials have no explicit long-range electrostatics. PET-MAD's energies favour large dipoles more than r²SCAN's do, so it probably exaggerates differences between layers. The slab's free faces can set its gap. The melt's height is fixed by an assumed volume for each oxide, which the added thickness mostly repeats.", "note": "This is one small glass. Its step scatters from glass to glass by 0.6 to 1.2 V, depending on the layer, so only the mean of many is a prediction. A state's shares are as the DFT code divides it among the atoms, and another division would give other shares.", "zero_of_the_shifts": "The blank only adds HfO₂ to HfO₂, which should shift nothing, yet its vacuum step lies 0.26 ± 0.05 V from that of the stack with no layer, for an unknown cause. So the zero of these shifts is unsure by about that much, and those from the blank were mostly more negative than the measured ones.", "threshold_shift_of_all_cells_V": {"mean": -0.472, "standard_error": 0.069, "cells": 128, "mean_from_the_stack_with_no_layer": -0.207}, "r2SCAN": {"vacuum_step_hafnia_less_silica_eV": -1.059, "slab_gap_eV": 3.862, "highest_filled_state_shares": {"O": 0.95, "Si": 0.0, "Hf": 0.02, "Th": 0.02, "La": 0.01}, "lowest_empty_state_shares": {"O": 0.39, "Si": 0.0, "Hf": 0.57, "Th": 0.02, "La": 0.02}, "threshold_shift_V": -0.549, "largest_force_left_eV_per_angstrom": 0.077, "dopants": {"La": {"effective_coordination_number": 5.13, "oxygen_bond_angstrom": 2.458, "share_of_its_oxygens_on_Si": 0.42, "share_of_its_oxygens_on_Hf": 0.75}, "Th": {"effective_coordination_number": 5.85, "oxygen_bond_angstrom": 2.359, "share_of_its_oxygens_on_Si": 0.24, "share_of_its_oxygens_on_Hf": 0.86}}, "Si_O_Si_bridges": 40, "oxygens_on_one_Si": 16, "O_O_bonds": 0}, "structure_from_the_learned_potentials": {"cell_angstrom": [10.5, 10.5, 30.0], "elements": "O O O Si O Si O Si O O O Si Si O Si O Si O O Si O O O Si Si O O O Si Si O Si O Si O Si O Si O Si O O Si O Si O O O O Si O O O O O O O O O O Si O Si O Si O O O O O Si O Hf Hf O Hf O O O O O O Hf O Hf Hf O Hf O Hf O O O O O Hf Hf Hf O O Hf O Hf O O O O Hf Hf O O O Hf O O O Hf O O Hf O O O Hf O O O O O O Hf O Hf O O O Hf O O Hf O O Hf O O O O Th La La Th Th La Th O O O O O O O O O O La O", "tags": "1110100110100011111010010000001110010101011001001011010100111100100011102221121221221211112211121112121211212121221211222122212121112122121212211111111111111111111111", "positions_angstrom": [[2.832, 3.426, 10.008], [3.608, 4.728, 12.267], [4.481, 0.586, 10.074], [3.048, 6.274, 8.687], [4.976, 5.33, 9.948], [3.704, 4.766, 6.222], [3.866, 1.414, 7.732], [3.512, 10.176, 11.054], [7.308, 9.743, 10.849], [5.513, 8.206, 5.607], [1.281, 8.25, 12.715], [8.765, 9.824, 6.54], [5.03, 0.634, 8.549], [2.208, 0.648, 5.783], [3.543, 4.791, 10.666], [9.422, 10.031, 12.304], [5.517, 6.773, 9.228], [4.605, 9.023, 11.434], [8.557, 1.339, 10.086], [8.962, 6.721, 6.731], [9.525, 2.191, 16.375], [8.94, 5.704, 8.011], [10.147, 10.12, 5.696], [5.93, 7.816, 14.346], [7.987, 1.631, 8.526], [7.657, 6.452, 5.76], [0.04, 3.918, 9.168], [5.44, 9.821, 7.658], [5.764, 9.775, 6.051], [8.961, 4.293, 8.807], [3.094, 0.547, 12.36], [6.205, 8.669, 11.392], [1.082, 1.485, 9.468], [3.611, 1.467, 6.132], [2.461, 5.691, 5.619], [0.979, 7.323, 17.616], [8.666, 0.412, 7.73], [0.072, 3.402, 12.913], [1.766, 6.825, 7.866], [0.989, 10.351, 9.328], [6.324, 6.992, 7.805], [8.235, 4.404, 10.233], [10.417, 8.978, 13.231], [6.371, 1.542, 8.599], [6.106, 6.777, 6.199], [6.488, 3.113, 11.666], [8.414, 3.063, 7.877], [5.112, 5.533, 5.796], [2.224, 9.719, 10.19], [1.471, 6.856, 6.257], [6.401, 7.43, 10.382], [10.074, 9.772, 9.898], [4.819, 0.511, 5.455], [4.409, 7.237, 14.396], [8.879, 8.308, 7.136], [0.853, 3.272, 11.513], [3.632, 4.993, 7.842], [3.628, 3.132, 5.81], [7.149, 6.949, 15.002], [2.484, 5.926, 10.173], [8.834, 10.357, 10.786], [6.525, 8.286, 12.917], [1.202, 9.896, 6.202], [1.726, 8.403, 5.722], [7.825, 3.952, 11.754], [1.096, 9.805, 7.806], [4.09, 7.516, 8.886], [7.354, 10.024, 5.723], [8.979, 3.07, 12.604], [6.711, 0.714, 16.704], [1.183, 3.041, 9.966], [10.402, 6.494, 5.989], [4.142, 9.452, 24.111], [9.398, 9.448, 24.123], [5.288, 0.699, 24.545], [3.943, 8.297, 16.448], [9.421, 7.88, 20.566], [0.362, 2.447, 22.726], [3.583, 2.149, 14.751], [5.614, 5.951, 22.726], [5.284, 4.202, 24.54], [6.694, 2.803, 18.848], [4.138, 5.949, 24.11], [8.144, 2.448, 22.54], [5.821, 1.033, 18.55], [1.48, 0.699, 23.008], [6.948, 4.458, 20.877], [8.8, 5.929, 14.147], [1.339, 4.227, 16.293], [8.289, 6.137, 20.451], [0.365, 9.449, 22.728], [8.14, 5.951, 22.539], [4.036, 9.444, 18.008], [1.876, 2.46, 18.485], [1.571, 4.053, 20.948], [1.474, 7.698, 23.004], [2.51, 5.724, 20.299], [5.064, 0.686, 15.537], [9.486, 10.228, 19.616], [2.848, 0.704, 24.483], [1.994, 0.725, 14.349], [0.042, 7.694, 24.538], [2.78, 2.366, 20.265], [5.284, 7.7, 24.541], [5.42, 7.141, 17.185], [6.762, 7.758, 20.944], [8.102, 0.7, 24.501], [7.869, 9.447, 20.448], [4.139, 2.449, 24.112], [1.669, 1.177, 16.234], [2.887, 5.946, 22.521], [0.154, 4.967, 13.449], [1.476, 4.197, 23.005], [2.893, 9.46, 22.523], [3.827, 4.086, 19.852], [5.62, 9.452, 22.731], [8.113, 2.817, 20.284], [9.034, 9.824, 16.604], [2.845, 4.201, 24.479], [9.396, 2.445, 24.122], [0.359, 5.946, 22.722], [1.036, 8.781, 18.437], [8.099, 7.7, 24.496], [6.73, 4.2, 23.022], [0.041, 4.196, 24.54], [7.135, 0.834, 20.812], [2.892, 2.447, 22.522], [1.516, 0.486, 20.775], [2.845, 7.701, 24.473], [4.305, 1.027, 19.98], [0.549, 9.191, 20.351], [8.766, 4.86, 15.764], [9.394, 5.946, 24.122], [9.5, 2.293, 18.98], [8.098, 4.199, 24.496], [8.148, 9.457, 22.54], [2.832, 2.958, 16.68], [0.046, 0.696, 24.543], [4.166, 6.697, 19.693], [6.734, 0.701, 23.025], [1.388, 6.083, 18.639], [5.618, 2.45, 22.732], [6.729, 7.7, 23.023], [9.97, 6.966, 17.149], [4.431, 1.67, 17.24], [4.166, 4.421, 16.964], [7.71, 5.295, 12.652], [5.435, 5.135, 18.514], [4.241, 8.963, 20.213], [8.472, 0.986, 14.894], [10.035, 4.321, 17.477], [0.044, 0.737, 17.733], [2.242, 6.447, 13.656], [7.633, 8.117, 17.065], [9.534, 7.772, 13.853], [6.638, 9.536, 18.865], [5.888, 9.09, 15.416], [9.326, 4.586, 19.875], [0.331, 10.065, 14.364], [2.094, 7.41, 16.388], [6.162, 1.351, 14.045], [3.457, 9.911, 15.135], [0.691, 2.249, 13.832], [7.548, 6.365, 18.603], [4.66, 2.46, 12.602], [1.816, 7.698, 20.905]]}, "structure_after_r2SCAN": {"cell_angstrom": [10.5, 10.5, 30.0], "elements": "O O O Si O Si O Si O O O Si Si O Si O Si O O Si O O O Si Si O O O Si Si O Si O Si O Si O Si O Si O O Si O Si O O O O Si O O O O O O O O O O Si O Si O Si O O O O O Si O Hf Hf O Hf O O O O O O Hf O Hf Hf O Hf O Hf O O O O O Hf Hf Hf O O Hf O Hf O O O O Hf Hf O O O Hf O O O Hf O O Hf O O O Hf O O O O O O Hf O Hf O O O Hf O O Hf O O Hf O O O O Th La La Th Th La Th O O O O O O O O O O La O", "tags": "1110100110100011111010010000001110010101011001001011010100111100100011102221121221221211112211121112121211212121221211222122212121112122121212211111111111111111111111", "positions_angstrom": [[2.817, 3.428, 10.01], [3.572, 4.686, 12.269], [4.451, 0.582, 10.06], [3.048, 6.274, 8.687], [4.942, 5.346, 9.958], [3.704, 4.766, 6.222], [3.866, 1.414, 7.732], [3.492, 10.118, 11.004], [7.302, 9.752, 10.817], [5.513, 8.206, 5.607], [1.122, 7.982, 12.854], [8.765, 9.824, 6.54], [5.03, 0.634, 8.549], [2.208, 0.648, 5.783], [3.5, 4.813, 10.678], [9.416, 9.977, 12.3], [5.509, 6.76, 9.222], [4.613, 8.999, 11.362], [8.569, 1.33, 10.078], [8.962, 6.721, 6.731], [9.586, 2.333, 16.175], [8.94, 5.704, 8.011], [10.147, 10.12, 5.696], [5.85, 7.822, 14.256], [7.987, 1.631, 8.526], [7.657, 6.452, 5.76], [0.04, 3.918, 9.168], [5.44, 9.821, 7.658], [5.764, 9.775, 6.051], [8.961, 4.293, 8.807], [3.027, 0.488, 12.286], [6.212, 8.657, 11.335], [1.089, 1.467, 9.479], [3.611, 1.467, 6.132], [2.461, 5.691, 5.619], [0.965, 7.483, 17.468], [8.666, 0.412, 7.73], [-0.055, 3.374, 12.833], [1.766, 6.825, 7.866], [0.98, 10.334, 9.328], [6.324, 6.992, 7.805], [8.24, 4.458, 10.22], [10.355, 8.882, 13.294], [6.371, 1.542, 8.599], [6.106, 6.777, 6.199], [6.436, 3.063, 11.42], [8.414, 3.063, 7.877], [5.112, 5.533, 5.796], [2.212, 9.651, 10.15], [1.471, 6.856, 6.257], [6.439, 7.425, 10.33], [10.066, 9.757, 9.884], [4.819, 0.511, 5.455], [4.327, 7.291, 14.342], [8.879, 8.308, 7.136], [0.823, 3.286, 11.494], [3.632, 4.993, 7.842], [3.628, 3.132, 5.81], [6.997, 6.893, 14.938], [2.454, 5.928, 10.154], [8.838, 10.342, 10.785], [6.514, 8.236, 12.844], [1.202, 9.896, 6.202], [1.726, 8.403, 5.722], [7.733, 3.919, 11.674], [1.096, 9.805, 7.806], [4.09, 7.516, 8.886], [7.354, 10.024, 5.723], [8.87, 2.992, 12.496], [6.709, 0.884, 16.475], [1.177, 3.034, 9.957], [10.402, 6.494, 5.989], [4.222, 9.662, 23.896], [9.479, 9.658, 23.908], [5.369, 0.909, 24.33], [3.911, 8.428, 16.297], [9.472, 8.072, 20.349], [0.443, 2.657, 22.512], [3.561, 2.22, 14.538], [5.694, 6.161, 22.511], [5.365, 4.412, 24.326], [6.734, 2.999, 18.617], [4.218, 6.159, 23.896], [8.225, 2.658, 22.325], [5.846, 1.237, 18.324], [1.56, 0.909, 22.794], [7.026, 4.654, 20.677], [8.659, 5.937, 14.081], [1.474, 4.492, 15.848], [8.327, 6.337, 20.232], [0.446, 9.659, 22.513], [8.22, 6.161, 22.325], [4.033, 9.618, 17.827], [1.845, 2.786, 18.21], [1.618, 4.256, 20.739], [1.555, 7.908, 22.79], [2.57, 5.925, 20.106], [5.056, 0.783, 15.341], [9.553, 10.44, 19.459], [2.929, 0.914, 24.269], [1.952, 0.742, 14.222], [0.122, 7.904, 24.324], [2.778, 2.572, 20.008], [5.364, 7.91, 24.327], [5.389, 7.295, 17.049], [6.823, 7.968, 20.741], [8.183, 0.91, 24.287], [7.917, 9.662, 20.234], [4.219, 2.659, 23.898], [1.719, 1.3, 16.088], [2.968, 6.156, 22.307], [-0.056, 4.923, 13.378], [1.556, 4.407, 22.791], [2.974, 9.67, 22.308], [3.843, 4.278, 19.583], [5.7, 9.662, 22.517], [8.147, 3.011, 20.053], [9.011, 9.989, 16.46], [2.925, 4.411, 24.264], [9.477, 2.655, 23.908], [0.44, 6.156, 22.508], [1.035, 8.944, 18.255], [8.18, 7.91, 24.282], [6.81, 4.41, 22.807], [0.122, 4.406, 24.326], [7.187, 1.046, 20.605], [2.972, 2.657, 22.308], [1.561, 0.721, 20.549], [2.926, 7.911, 24.259], [4.323, 1.268, 19.734], [0.599, 9.39, 20.185], [8.71, 4.973, 15.753], [9.474, 6.156, 23.907], [9.545, 2.48, 18.77], [8.179, 4.409, 24.281], [8.229, 9.667, 22.326], [2.882, 3.114, 16.41], [0.126, 0.906, 24.328], [4.214, 6.871, 19.498], [6.814, 0.911, 22.811], [1.414, 6.238, 18.455], [5.699, 2.66, 22.518], [6.809, 7.91, 22.808], [9.974, 7.101, 16.997], [4.434, 1.83, 17.024], [4.228, 4.567, 16.639], [7.548, 5.197, 12.643], [5.454, 5.308, 18.248], [4.339, 9.131, 20.0], [8.46, 1.11, 14.684], [10.162, 4.415, 17.3], [0.044, 0.859, 17.515], [2.138, 6.18, 13.95], [7.658, 8.248, 16.853], [9.303, 7.843, 13.967], [6.672, 9.747, 18.664], [5.879, 9.165, 15.249], [9.346, 4.802, 19.575], [0.362, 10.021, 14.342], [2.072, 7.539, 16.24], [6.142, 1.362, 13.817], [3.45, 10.004, 15.001], [0.526, 2.183, 13.729], [7.515, 6.578, 18.426], [4.606, 2.424, 12.375], [1.871, 7.891, 20.693]]}, "run_times": ["melt and quench of 2 cells with the learned potential PET-MAD, 64 runs (166 atoms): 2,621 to 6,286 s each on 4 vCPUs (AMD EPYC, Intel Xeon).", "r²SCAN relaxation, 128 runs (166 atoms): 142 to 2,035 s each on 16 vCPUs (AMD EPYC, Intel Xeon).", "HSE06 single point, 4 runs (166 atoms): 445 to 639 s each on 16 vCPUs (AMD EPYC)."]}